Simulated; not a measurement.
{"formula": "La2TiAu3Ge4", "space_group": "P-4m2", "property": "magnetic ordering temperature, exchange couplings and magnons", "method": {"name": "r²SCAN linear response, with a classical Monte Carlo", "program": "The DFT code and UppASD 6.0.2"}, "notes": ["The spins are turned slightly, with all the electrons free to relax, and the energy is mapped on E = −Σ J e·e over pairs of unit vectors, so a positive J favours parallel spins.", "The Curie–Weiss temperature is much rougher than an ordering temperature, and can have the wrong sign where couplings compete.", "A coupling's neighbours are the number of such pairs that an atom of its first site has, on average.", "The values leave out spin–orbit coupling.", "The remaining notes are on the crystal's structure and ground state.", "r²SCAN can give a metal moments that are too large, or that the real one lacks, and can choose the wrong order."], "caution": "Some of these results are doubtful; see the notes after them.", "values": {"curie_temperature_K": 136, "mean_field_temperature_K": 236, "curie_weiss_temperature_K": 236, "model_keeps_the_order": true, "magnon_bandwidth_meV": 177, "spin_wave_stiffness_meV_Å2": 313, "exchange_stiffness_pJ_per_m": 0.67, "mean_spins_with_what_they_induce_μB": {"Ti": 1.12}, "chief_couplings": [{"pair": "Ti–Ti", "distance_Å": 4.38, "neighbours": 4, "J_meV": 12.1}, {"pair": "Ti–Ti", "distance_Å": 6.19, "neighbours": 4, "J_meV": 4.0}, {"pair": "Ti–Ti", "distance_Å": 8.75, "neighbours": 4, "J_meV": -0.34}, {"pair": "Ti–Ti", "distance_Å": 10.97, "neighbours": 2, "J_meV": 0.9}]}, "structure": {"cell": {"a": 4.376, "c": 10.968}, "sites": [["La", "2g", 0, 0.5, 0.2571], ["Ti", "1a", 0, 0, 0], ["Au", "1b", 0.5, 0.5, 0], ["Au", "2g", 0, 0.5, 0.6322], ["Ge", "1c", 0.5, 0.5, 0.5], ["Ge", "1d", 0, 0, 0.5], ["Ge", "2g", 0, 0.5, 0.865]], "relaxed_in": "r²SCAN", "starting_structure": "a calculated one from the Alexandria database"}, "ground_state": {"method": "r²SCAN", "program": "dft", "energy_above_hull_meV_per_atom": 80, "magnetic_order": "ferromagnetic", "kind_of_order_is_decided_in_this_method": false}, "notes_on_the_results": {"notes": ["In this calculation it is a metal.", "All of one atom's couplings add up to: Ti +60.9 meV. The model fades them out between 12 and 24 Å, and each sum is of the faded ones, though the chief couplings are given whole.", "In the model this order is stable against every small turn, so no spiral, canting or other order lies lower.", "Moments this small change their size as they turn, which the model leaves out, so the temperatures may be wrong by a factor of two or more.", "The magnons are from linear spin-wave theory without anisotropy. Their stiffness is the geometric mean of three principal values that run from 170 to 420 meV Å². The higher magnons would be broadened by the electrons' spin flips. The model holds these small moments at a fixed size, so its magnons may be far off.", "The response is on a k-mesh of 432 points, with a smearing of 0.1 eV.", "A metal's distant couplings converge slowly. In our test on 142 metals of up to 16 atoms, by the force theorem, a k-mesh 1.5 times as fine, with the couplings faded out by 36 Å, changed the mean-field temperature by a median 1%. It changed those stiffnesses and magnon speeds that we would give as values by a median 3%, and one in ten by over 14%, and it reversed the order's stability against small turns in 9 of the metals.", "The remaining notes are on the crystal's structure and ground state.", "The magnetic order is undecided, since the lowest states are too close to rank with confidence."]}, "run_times": {"this_property": ["r²SCAN single point (10 atoms, 72 k-points, spin-polarised, light settings): 19 s on 4 vCPUs (Intel Xeon).", "r²SCAN single point with exchange couplings (10 atoms, 432 k-points, spin-polarised): 6.6 min on 8 vCPUs (Intel Xeon).", "UppASD, classical Heisenberg Monte Carlo temperature scan with the model's ground state and spin waves (1 spin and 130 couplings per cell, supercells of some thousands of spins): 2.7 min on 2 vCPUs (AMD EPYC).", "Together these used 59 vCPU-minutes."]}}